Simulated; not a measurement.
{"formula": "W", "space_group": "Pm-3n", "property": "dilute substitutional solute", "of": {"solute": "Sn"}, "method": {"name": "r²SCAN supercell, relaxed in a fixed cell and corrected for its strain", "program": "dft", "known_error": "In pure non-magnetic metals, plain r²SCAN missed 22 measured heats of solution by 0.13 eV on average and up to 0.5, 32 changes of volume by 0.6 Å³ and up to 3.8, with transition metals' the worst, and 18 bindings with a vacancy by 0.07 eV and up to 0.2, and all three heats at saturation were 0.3 to 0.7 eV too high."}, "notes": ["One atom of Sn took the place of one of W in a supercell of 64 atoms that repeats every 10.1 Å, and the atoms were relaxed in the fixed cell. Each of two unlike sites was calculated.", "No site between the atoms was calculated. Each relaxation kept its starting symmetry, so a lower form with less would have been missed. Zero-point motion and the entropy of vibrations are left out.", "An element's sites are numbered in the order in which the structure lists them.", "The values leave out spin–orbit coupling.", "The remaining notes are on the crystal's structure and ground state.", "A real form can lie above another if it is made at high pressure or temperature. DFT can also misrank two forms, as r²SCAN puts rutile above anatase, and hcp Co above bcc."], "values": {"replaces": "W", "site": ["W", "2a", 0, 0, 0], "heat_of_solution_from_its_element_eV": 1.68, "the_same_with_the_replaced_atom_put_in_its_reference_form_eV": 1.57, "heat_of_solution_at_saturation_eV": null, "change_of_volume_Å3_per_solute_atom": 2.6, "strongest_binding_with_a_neighbouring_vacancy_eV": 0.75}, "structure": {"cell": {"a": 5.054}, "sites": [["W", "2a", 0, 0, 0], ["W", "6c", 0.25, 0, 0.5]], "relaxed_in": "r²SCAN", "starting_structure": "a calculated one from the Open Quantum Materials Database"}, "ground_state": {"method": "r²SCAN", "program": "dft", "energy_above_hull_meV_per_atom": 111, "magnetic_order": "none"}, "notes_on_the_results": {"notes": ["Its heat of solution on W1 is 1.57 eV, counted from grey Sn (space group Fd-3m). It would be 1.83 eV on W2. None of the compounds of Sn that were calculated would form first, so the heat at saturation is the same. The higher that is, the less dissolves. The heats in these notes put the replaced atom in its element's reference form, which by this method lies 110 meV per atom below the host. That lowers them by as much, or by more where a compound sets one. r²SCAN puts grey tin about 0.1 eV too low beside the metal, which raises a heat that is counted from it. The heat at saturation isn't settled for this form of the host, and is only for information.", "Relaxing moves the nearest atoms: 12 W by 0.04 Å outwards on average. By the cell's stress and the host's bulk modulus, each atom of Sn would swell the crystal by 2.6 Å³, or 16% of a mean atom's volume. No moment was put on the solute.", "Its binding energy with a vacancy of W2 at 2.83 Å is 0.75 eV, so they attract. There the Sn, which is on W1, moves 0.16 Å towards the empty site. That is counted from the solute and the vacancy in cells of their own, with every cell corrected for its strain.", "The remaining notes are on the crystal's structure and ground state.", "The crystal lies 111 meV per atom above another structure of this formula, a measured one (COD 9006486) in space group Im-3m."]}, "run_times": {"this_property": ["Choice of a supercell: 2 s on 16 vCPUs (AMD EPYC).", "r²SCAN single point, 3 runs (8 atoms, 1,024 k-points): 7 to 11 s each on 4 vCPUs (AMD EPYC), summing to 27 s.", "r²SCAN single point, 8 runs: from 33 s (64 atoms, 3×3×3 k-mesh, spin-polarised) to 5.0 min (63 atoms, 128 k-points) on 16 vCPUs (AMD EPYC), summing to 16 min.", "r²SCAN relaxation in a fixed cell, 8 runs (3×3×3 k-mesh): from 21 s (64 atoms, 4 steps) to 1.9 min (63 atoms, 6 steps) on 16 vCPUs (AMD EPYC), summing to 8.5 min.", "Together these used 6.7 vCPU-hours.", "Its runs, timed or not, include those on the perfect crystal, but not any shared ones behind its elements' energies and its competing phases."]}}